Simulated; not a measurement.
{"formula": "BiTa7O19", "space_group": "P-6c2", "property": "surface energy and band edges", "of": {"face": "(0 0 0 1)", "termination": "half a plane of O, with O at 1.67 Å beneath it as cut"}, "method": {"name": "r²SCAN on a slab, with HSE06 for the band edges that are marked so", "program": "dft", "known_error": "In our tests on ten faces, ionisation energies were on average 0.4 eV off in HSE06 and 0.8 in r²SCAN, and up to 1.1 and 1.7 too low (MgO), and seven faces' affinities 0.3 and 0.4 eV off on average, and up to 0.9 and 1.2; the surface energy is untested."}, "notes": ["The band edges are the crystal's own, and leave out the face's states in the gap.", "The cut leaves half of one plane on each side, and a face that ends in a whole plane can have very different values.", "The cut breaks 8.9 Ta–O (1.91 Å) bonds per nm², for the two new faces together.", "The slab is bare and stoichiometric. A learned potential (PET-OMat) chose its cut and starting positions, from which r²SCAN relaxed it, with its middle held. A reconstruction may have been missed.", "The remaining notes are on the crystal's structure and ground state.", "With spin–orbit coupling a gap in r²SCAN is usually too narrow, so it needn't be nearer the real one than the gap without."], "caution": "The crystal's structure or ground state is in some doubt; see the notes after the results.", "structure": {"cell": {"a": 6.226, "c": 20.055}, "sites": [["Bi", "2a", 0, 0, 0], ["Ta", "2c", "1/3", "2/3", 0], ["Ta", "12l", 0.0266, 0.3341, 0.1564], ["O", "4g", 0, 0, 0.134], ["O", "4h", "1/3", "2/3", 0.1669], ["O", "6k", 0.0437, 0.2922, 0.25], ["O", "12l", 0.0991, 0.3832, 0.0571], ["O", "12l", 0.4209, 0.0875, 0.6537]], "relaxed_in": "r²SCAN", "starting_structure": "a measured one from the Crystallography Open Database", "slab": {"atoms": 216, "thickness_A": 40.1, "surface_cell": {"a": 6.23, "b": 10.78, "gamma": 90.0}}}, "values": {"surface_energy_J_per_m2": 1.59, "ionisation_energy_eV": 9.51, "electron_affinity_eV": 5.94, "ionisation_energy_hse06_eV": 10.18, "electron_affinity_hse06_eV": 5.73, "gap_at_face_eV": 3.19, "filled_surface_states_above_valence_top_eV": 0.38, "tensile_surface_stress_averaged_over_directions_N_per_m": 2.5, "outer_atoms_move_out_from_slab_middle_A": {"O": {"least": 0.07, "greatest": 0.17}}}, "ground_state": {"method": "r²SCAN", "program": "dft", "energy_above_hull_meV_per_atom": 0, "magnetic_order": "none"}, "notes_on_the_results": {"notes": ["The values leave out spin–orbit coupling, which takes the crystal's gap from 3.57 to 3.26 eV, and can move both band edges.", "The remaining notes are on the crystal's structure and ground state.", "The ground state's band edges weren't searched for again with spin–orbit coupling, so its gap with that may be too wide.", "Without spin–orbit coupling, a wide gap in r²SCAN of an oxide of Bi is typically within about 10% of the measured edge of absorption."]}, "run_times": {"this_property": ["The learned potential PET-OMat, first guess at the structure, which DFT may not use (54 atoms): 8 s on 4 vCPUs (Intel Xeon).", "The learned potential PET-OMat, screening and relaxations of candidate slabs, 10 runs: from 13 s (at most 128 atoms) to 7.7 min (at most 200 atoms, 1 face) on 16 vCPUs (AMD EPYC), summing to 48 min.", "r²SCAN single point, 22 runs: from 33 s (108 atoms, 4 k-points, cell with vacuum) to 11 min (162 atoms, 27 k-points, cell with vacuum) on 16 vCPUs (AMD EPYC), summing to 93 min.", "r²SCAN single point, 5 runs (54 atoms): from 64 s (24 k-points) to 1.8 min (28 k-points) on 4 vCPUs (AMD EPYC), summing to 6.7 min.", "r²SCAN single point, 4 runs (270 atoms, cell with vacuum): from 11 min (18 k-points) to 22 min (27 k-points) on 32 vCPUs, summing to 61 min.", "r²SCAN relaxation in a fixed cell, 4 runs (cell with vacuum): from 1.9 min (108 atoms, 6 k-points, 10 steps) to 13 min (270 atoms, 3 k-points, 16 steps) on 16 vCPUs (AMD EPYC), summing to 25 min.", "r²SCAN single point with band energies, 2 runs (cell with vacuum): 8.0 min (216 atoms, 8 k-points, bands at 17 k-points) and 13 min (270 atoms, 4 k-points, bands at 11 k-points) on 16 vCPUs (AMD EPYC).", "r²SCAN single point with band energies, 2 runs (54 atoms, bands at 1 k-point): 27 s (9 k-points) and 30 s (16 k-points) on 4 vCPUs (AMD EPYC).", "HSE06 single point with band energies (54 atoms, 9 k-points, bands at 1 k-point): 61 s on 16 vCPUs (AMD EPYC).", "HSE06 single point, 2 runs (cell with vacuum): 24 min (108 atoms, 4 k-points) and 2.3 h (162 atoms, 2 k-points) on 32 vCPUs.", "Together these used 171 vCPU-hours.", "These runs were for 8 cuts of its faces together."]}}